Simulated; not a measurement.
{"formula": "Ba5Ta2O9(O2)", "space_group": "C2/c", "property": "large polarons", "method": {"name": "r²SCAN, by Fröhlich's model and Feynman's solution of it, from the band masses, the Born charges and the vibrations at Γ", "program": "dft", "known_error": "In our tests on six simple semiconductors and halides, the electrons' coupling lay within 20% of the value that follows from measurements in five (listed by Devreese, arXiv:cond-mat/0004497) and was half of it in CuCl (whose measured phonon we took from memory), and holes, edges of d or f bands and compounds of Pb, Bi or Po weren't tested."}, "notes": ["Spin–orbit coupling is left out. Where an edge is made of the levels of Ta, other than s levels, it can change that carrier's mass severalfold, and the other values change with the mass.", "Masses are in electron masses, at the polar phonons' energy from each band edge, and α is the Fröhlich coupling. The model leaves out short-range forces, which can trap a carrier whatever its α.", "Here k is in the reciprocal vectors of the cell that is given.", "The remaining notes are on the crystal's structure and ground state.", "In a wide-gap oxide of Ti, V, Nb, Ta, Mo or W, the gap in r²SCAN is typically 0 to 15% below the measured edge of absorption, by our tests."], "caution": "Some of these results are doubtful; see the notes after them.", "structure": {"cell": {"a": 6.081, "b": 10.473, "c": 18.379, "beta": 91.6}, "sites": [["Ba", "4e", 0, 0.1628, 0.25], ["Ba", "8f", 0.0013, 0.4992, 0.3615], ["Ba", "8f", 0.0102, 0.1641, 0.4771], ["Ta", "8f", 0.0086, 0.1674, 0.6702], ["O", "4e", 0, 0.6859, 0.25], ["O", "8f", 0.0271, 0.0067, 0.6234], ["O", "8f", 0.1055, 0.4635, 0.5008], ["O", "8f", 0.2069, 0.2438, 0.8925], ["O", "8f", 0.2187, 0.0972, 0.757], ["O", "8f", 0.2403, 0.256, 0.3722]], "relaxed_in": "r²SCAN", "starting_structure": "a guess, made by putting other elements into another crystal's structure, and relaxing or resizing it with learned potentials"}, "values": {"electron_frohlich_coupling": null, "electron_polaron_binding_meV": null, "electron_polaron_mass_m_e": null, "hole_frohlich_coupling": null, "hole_polaron_binding_meV": null, "hole_polaron_mass_m_e": null, "mean_longitudinal_polar_phonon_meV": null}, "ground_state": {"method": "r²SCAN", "program": "dft", "energy_above_hull_meV_per_atom": 0, "magnetic_order": "none"}, "notes_on_the_results": {"notes": ["A polar vibration is so soft that the coupling depends on small errors in the forces. The lowest polar one lies at 7i cm⁻¹, and its kinetic energy is 73% O and 26% Ba. Adding (2.5 meV)² to the square of each vibration's energy changes the coupling by more than our limit of 8%.", "ε∞ is 3.90 and ε₀ is too large to be sure of, and 1/ε∞ − 1/ε₀, as a mean over directions, is 0.249. The longitudinal polar modes that screen most lie between 4 and 88 meV. One mean stands for them only roughly. Of all this, only ε∞ counts as a value.", "Electrons, at a point near k = (0.22, 0, −0.11): the conductivity mass is 1.3, and α uses ⟨√m⟩² = 1.4. Summed over the polar modes, α is 7.88, and with a mean phonon of 28 meV the length √(ħ/2mω) is 10.0 Å. The polaron is bound by 263 meV, and its mass is 76. With the band's anisotropy, the coupling is taken to add to the polaron's mass as α = 8.91 would in a round band. By direction and band, the masses run from about 0.85 to 2.7 or more, so one mass stands for them only roughly. The polaron's binding and mass are unsure, since so strongly coupled a carrier may well trap itself and hop, which a large polaron's model doesn't describe. None of these numbers for the electrons counts as a value, since they rest on that soft vibration.", "Holes, at Γ: the conductivity mass is 4.1, and α uses ⟨√m⟩² = 5.4, over 2 bands. Summed over the polar modes, α is 15.10, and with a mean phonon of 28 meV the length √(ħ/2mω) is 5.0 Å. The polaron is bound by 769 meV, and its mass is 18000. With the band's anisotropy, the coupling is taken to add to the polaron's mass as α = 22.26 would in a round band. The bands' mixing, which is left out, would make the polaron heavier. By direction and band, the masses run from about 2.4 to 130 or more, so one mass stands for them only roughly. The polaron's binding and mass are unsure, since so strongly coupled a carrier may well trap itself and hop, which a large polaron's model doesn't describe. None of these numbers for the holes counts as a value, since they rest on that soft vibration.", "The lowest vibration at Γ, at 7i cm⁻¹, is too near zero to tell whether the crystal would distort."]}, "run_times": {"this_property": ["r²SCAN DFPT Γ-point phonons, permittivity and Born charges with their ground state (36 atoms, 24 k-points, further k-points of its own for the field's response): 2.3 min on 16 vCPUs (Intel Xeon).", "r²SCAN single point with band energies, 3 runs (36 atoms, 24 k-points): from 7 s (bands at 1 k-point) to 2.2 min (bands at 197 k-points) on 16 vCPUs (Intel Xeon), summing to 3.0 min.", "Together these used 86 vCPU-minutes."]}}